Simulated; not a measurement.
{"formula": "Ba4YPt3O12", "space_group": "C2/m", "property": "relaxed structure and formation energy", "method": {"name": "r²SCAN", "program": "our DFT code", "known_error": "On oxides and halides in our tests, it missed measured formation enthalpies by 0.07 eV per atom and volumes by 1% on average. Its competing phases and elements may have used one too. Put on one zero, their energies agreed within 0.13 meV per atom in nine of ten, but about one magnetic run in fifty ended in another state."}, "notes": ["A learned potential took the relaxation's first steps, and DFT finished it. No distortion of lower symmetry was looked for, except any that an order of spins or orbitals brings, so the crystal may be unstable against one.", "The values with spin–orbit coupling rest on a further run, with no atom moved and the spins started along c. All the others leave it out. In our tests on six compounds, our DFT code and VASP differed by 0.01 eV per atom on average in the coupling's effect on the formation energy.", "The hull is built from a list of measured and predicted phases of these elements, in the same method. Most of those were relaxed by a learned potential and then loosely by DFT, which in a few left the potential's cell as it was.", "In our tests the cohesive energies of 22 transition metals missed by 0.4 eV per atom on average, and a compound carries its elements' errors in proportion.", "The states at the Fermi level are averaged over about 0.1 eV.", "A label such as Ba1 counts that element's sites, in the structure's order.", "The formation energy is relative to bcc Ba, hcp Y (ferromagnetic in r²SCAN, unlike the real metal; the moments lower that metal by about 40 meV per Y atom), fcc Pt and O₂ molecules.", "Our list of phases has no other structure of this formula, so none was compared.", "Without a U, r²SCAN can turn an insulating oxide or halide with moments into a metal.", "r²SCAN can give a metal moments that are too large, or that the real one lacks, and can choose the wrong order."], "caution": "Some of these results are doubtful; see the notes after them.", "values": {"formation_energy_eV_per_atom": -2.116, "energy_above_hull_meV_per_atom": 7, "cohesive_energy_eV_per_atom": 5.29, "band_gap_eV": 0.0, "states_at_fermi_level_per_eV_per_atom": 0.4, "unenhanced_sommerfeld_coefficient_mJ_per_K2_per_mol_of_atoms": 0.94, "density_g_per_cm3": 7.78, "volume_Å3_per_atom": 15.1, "magnetic_order": "ferromagnetic", "kind_of_order_is_decided_in_this_method": false, "net_moment_μB_per_formula_unit": 0.95, "formation_energy_with_spin_orbit_eV_per_atom": -2.137, "band_gap_with_spin_orbit_eV": 0.0, "states_at_fermi_level_with_spin_orbit_per_eV_per_atom": 0.38, "dimensions_of_bonding": 3, "is_polar": false, "nearest_neighbours_Å": {"Pt–O": 1.97, "Y–O": 2.2, "Ba–O": 2.75}, "neighbours": {"Ba1": "11 O (9 at 2.80 to 2.99 and 2 at 3.49 Å) and 3 Pt (1 at 3.45 and 2 at 3.54 Å) [1 more O at 3.62 Å]", "Ba2": "12 O at 2.75 to 3.39 Å [distorted BaO₁₂ cuboctahedron]", "Y": "6 O (4 at 2.20 and 2 at 2.21 Å) [YO₆ octahedron, angles 87 to 93°]", "Pt1 and Pt2": "6 O at 1.97 to 2.05 Å [PtO₆ octahedron, angles 79 to 100°]", "O1": "1 Pt at 1.97 Å, 1 Y at 2.21 Å and 3 Ba (1 at 2.75 and 2 at 2.97 Å)", "O2 and O4": "2 Pt at 2.03 to 2.05 Å (85° apart) and 4 Ba (3 at 2.80 to 2.99 and 1 at 3.39 to 3.49 Å)", "O3": "1 Pt at 1.97 Å, 1 Y at 2.20 Å and 4 Ba at 2.79 to 3.29 Å"}, "shortest_distances_of_other_pairs_Å": {"Pt–Pt": 2.75, "Ba–Y": 3.65, "Ba–Ba": 3.92}, "lowest_mixture_of_other_formulas": [{"formula": "BaPtO3", "space_group": "P6_3cm", "share_of_atoms": 0.5, "formation_energy_eV_per_atom": -1.738, "structure_is_by_analogy": true}, {"formula": "Ba2YPtO6", "space_group": "Fm-3m", "share_of_atoms": 0.5, "formation_energy_eV_per_atom": -2.507, "structure_is_by_analogy": true}], "energy_above_that_mixture_meV_per_atom": 7}, "structure": {"cell": {"a": 10.168, "b": 5.848, "c": 11.058, "beta": 113.29}, "sites": [["Ba", "4i", 0.1308, 0, 0.3726], ["Ba", "4i", 0.2759, 0, 0.8643], ["Y", "2a", 0, 0, 0], ["Pt", "2d", 0, 0.5, 0.5], ["Pt", "4i", 0.4314, 0, 0.2336], ["O", "4i", 0.2361, 0, 0.0958], ["O", "4i", 0.3768, 0, 0.6061], ["O", "8j", 0.0101, 0.2581, 0.8594], ["O", "8j", 0.1128, 0.2773, 0.6452]], "relaxed_in": "r²SCAN", "before_relaxation": {"source": "a guess, made by putting other elements into another crystal's structure, and relaxing or resizing it with learned potentials", "space_group": "C2/m", "cell": {"a": 10.179, "b": 5.855, "c": 11.017, "beta": 112.93}, "sites": [["Ba", "4i", 0.1302, 0, 0.3727], ["Ba", "4i", 0.2781, 0, 0.8672], ["Y", "2a", 0, 0, 0], ["Pt", "2d", 0, 0.5, 0.5], ["Pt", "4i", 0.4302, 0, 0.2342], ["O", "4i", 0.2348, 0, 0.0978], ["O", "4i", 0.3777, 0, 0.6068], ["O", "8j", 0.0119, 0.2591, 0.8601], ["O", "8j", 0.1134, 0.2772, 0.6432]]}}, "notes_on_the_results": {"notes": ["Through its 11 O, Ba1 shares faces with 7 Ba and 5 Pt, edges with 1 Y and 1 Pt, and corners with 8 Ba and 3 Pt. Through its 12 O, Ba2 shares faces with 7 Ba, 3 Y and 4 Pt, and corners with 8 Ba and 3 Pt. Through its 6 O, Y shares faces with 6 Ba, edges with 2 Ba, and corners with 6 Pt. Through its 6 O, Pt1 shares faces with 6 Ba and 2 Pt, and corners with 6 Ba. Through its 6 O, Pt2 shares faces with 6 Ba and 1 Pt, an edge with 1 Ba, and corners with 3 Ba and 3 Y.", "The relaxed crystal is itself among the listed phases, one built by analogy with a form of Ba₄NdIr₃O₁₂.", "The magnetic order is undecided, since a rougher run with opposed spins, which are slight within the atomic spheres, ended near or below parallel spins and wasn't followed up.", "Its Fermi level lies about 0.2 eV below a gap of about 2.3 eV, with 1 hole between them for every 20 atoms. A functional without exact exchange, or a high symmetry, can spread out a carrier that the real crystal traps."]}, "run_times": {"relaxation_and_ground_state": ["The learned potential PET-MAD, first guess at the structure, which DFT may not use (20 atoms): 17 s on 4 vCPUs (AMD EPYC).", "Our DFT code, r²SCAN single point, 2 runs (20 atoms): 12 s (64 k-points, light settings) and 18 s (32 k-points, spin-polarised) on 4 vCPUs (AMD EPYC).", "Our DFT code, r²SCAN single point, 9 runs: from 9 s (20 atoms, 64 k-points, spin-polarised, light settings) to 36 s (20 atoms, 324 k-points, spin-polarised) on 16 vCPUs (AMD EPYC), summing to 2.8 min.", "Our DFT code, r²SCAN relaxation (20 atoms, 147 k-points, spin-polarised, 5 steps): 23 s on 16 vCPUs (AMD EPYC).", "Our DFT code, r²SCAN single point (40 atoms, 30 k-points, spin-polarised, light settings): 35 s on 16 vCPUs (AMD EPYC).", "Our DFT code, r²SCAN single point with band energies, 3 runs (20 atoms, 324 k-points, spin-polarised): from 41 s (bands at 15 k-points) to 66 s (bands at 232 k-points) on 16 vCPUs (AMD EPYC), summing to 2.5 min.", "Our DFT code, r²SCAN single point with density of states (20 atoms, 64 k-points, 512-point k-mesh for the density of states, spin-polarised): 35 s on 16 vCPUs (AMD EPYC).", "Our DFT code, r²SCAN+SOC single point with density of states (20 atoms, 64 k-points, 512-point k-mesh for the density of states): 5.2 min on 16 vCPUs (AMD EPYC).", "Together these used 3.3 vCPU-hours."]}}